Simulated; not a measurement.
{"formula": "Ra3SrPo4", "space_group": "Cmmm", "property": "relaxed structure and formation energy", "method": {"name": "r²SCAN+rVV10", "program": "our DFT code", "known_error": "On compounds with a large volume per atom in our tests, it missed measured formation enthalpies by 0.06 eV per atom and volumes by 1.7% on average."}, "notes": ["A learned potential took the relaxation's first steps, and DFT finished it. No distortion of lower symmetry was looked for, except any that an order of spins or orbitals brings, so the crystal may be unstable against one.", "The values with spin–orbit coupling rest on a further run, with no atom moved. All the others leave it out. In our tests on six compounds, our DFT code and VASP differed by 0.01 eV per atom on average in the coupling's effect on the formation energy.", "The hull is built from a list of measured and predicted phases of these elements, in the same method. Most of those were relaxed by a learned potential and then loosely by DFT, which in a few left the potential's cell as it was.", "Without spin–orbit coupling, which lowers free atoms of Tl, Pb, Bi and Po, the cohesive energy is too high.", "The density takes Po's mass number as 209.", "A label such as Ra1 counts that element's sites, in the structure's order.", "Our list of phases has no other structure of this formula, so none was compared.", "Nearly all the compounds of Po and Ra from which the hull is built are copies of like elements' compounds, so a missing competing phase is likelier than usual.", "Polonium and radium have no stable isotopes, so this crystal is radioactive.", "Without spin–orbit coupling, the gap in r²SCAN+rVV10 of a compound of Pb, Bi or Po can be far wider than the real one, as it is in PbTe and Bi₂Te₃.", "With spin–orbit coupling a gap in r²SCAN+rVV10 is usually too narrow, so it needn't be nearer the real one than the gap without."], "values": {"formation_energy_eV_per_atom": -1.739, "energy_above_hull_meV_per_atom": 19, "cohesive_energy_eV_per_atom": 3.83, "band_gap_eV": 1.93, "gap_is_direct": false, "least_direct_gap_eV": 1.94, "density_g_per_cm3": 7.06, "volume_Å3_per_atom": 47.09, "magnetic_order": "none", "formation_energy_with_spin_orbit_eV_per_atom": -1.645, "band_gap_with_spin_orbit_eV": 1.19, "least_direct_gap_with_spin_orbit_eV": 1.21, "dimensions_of_bonding": 3, "is_polar": false, "nearest_neighbours_Å": {"Sr–Po": 3.51, "Ra–Po": 3.61}, "neighbours": {"Ra1": "6 Po at 3.71 Å [octahedron]", "Ra2": "6 Po at 3.61 Å [octahedron, angles 87 to 93°]", "Sr": "6 Po (2 at 3.51 and 4 at 3.52 Å) [octahedron, angles 87 to 93°]", "Po1": "2 Sr at 3.52 Å and 4 Ra (2 at 3.61 and 2 at 3.71 Å)", "Po2": "1 Sr at 3.51 Å and 5 Ra (4 at 3.61 and 1 at 3.71 Å)"}, "lowest_mixture_of_other_formulas": [{"formula": "RaPo", "space_group": "Fm-3m", "share_of_atoms": 0.75, "formation_energy_eV_per_atom": -1.755, "structure_is_by_analogy": true}, {"formula": "SrPo", "space_group": "Fm-3m", "share_of_atoms": 0.25, "formation_energy_eV_per_atom": -1.764}], "energy_above_that_mixture_meV_per_atom": 19}, "structure": {"cell": {"a": 10.217, "b": 14.443, "c": 5.106}, "sites": [["Ra", "2a", 0, 0, 0], ["Ra", "4f", 0.25, 0.25, 0.5], ["Sr", "2b", 0.5, 0, 0], ["Po", "4h", 0.2629, 0, 0.5], ["Po", "4i", 0, 0.2568, 0]], "relaxed_in": "r²SCAN+rVV10", "before_relaxation": {"source": "a guess, made by putting other elements into another crystal's structure, with its cell estimated from like compounds, by learned potentials and a fit to DFT's volumes", "space_group": "Cmmm", "cell": {"a": 10.23, "b": 14.466, "c": 5.121}, "sites": [["Ra", "2a", 0, 0, 0], ["Ra", "4f", 0.25, 0.25, 0.5], ["Sr", "2b", 0.5, 0, 0], ["Po", "4h", 0.2665, 0, 0.5], ["Po", "4i", 0, 0.2591, 0]]}}, "notes_on_the_results": {"notes": ["The formation energy is relative to bcc Ra, fcc Sr (ferromagnetic in r²SCAN+rVV10, unlike the real metal; the moments lower that metal by about 8 meV per Sr atom) and simple cubic Po.", "The relaxed crystal is itself among the listed phases, one built by analogy with a form of Ba₃SrTe₄.", "No moments survive from a start with parallel spins.", "The band gap is indirect, from Γ to the zone-boundary point k = (0, 1, 0.5). The least direct gap lies at Γ. Here k is in the reciprocal axes of the conventional cell."]}, "run_times": {"relaxation_and_ground_state": ["The learned potential PET-MAD, first guess at the structure, which DFT may not use (8 atoms): 10 s on 4 vCPUs (AMD EPYC).", "Our DFT code, r²SCAN+rVV10 single point, 2 runs (8 atoms): 34 s (16 k-points) and 1.9 min (32 k-points, spin-polarised) on 4 vCPUs (Intel Xeon).", "Our DFT code, r²SCAN+rVV10 relaxation (8 atoms, 32 k-points, 10 steps): 4.8 min on 4 vCPUs (Intel Xeon).", "Our DFT code, r²SCAN+rVV10 relaxation (8 atoms, 120 k-points, 3 steps): 50 s on 16 vCPUs (Intel Xeon).", "Our DFT code, r²SCAN+rVV10 single point with band energies, 2 runs (8 atoms, 32 k-points): 41 s (bands at 8 k-points) and 64 s (bands at 33 k-points) on 4 vCPUs (Intel Xeon).", "Our DFT code, r²SCAN+rVV10+SOC single point with band energies, 2 runs (8 atoms, 16 k-points): 76 s (bands at 9 k-points) and 5.3 min (with a search for the band edges over many further k-points) on 16 vCPUs.", "Together these used 2.6 vCPU-hours."]}}